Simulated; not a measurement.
{"formula": "LiAl5Se8", "space_group": "P-42m", "property": "effective masses", "method": {"name": "r²SCAN+rVV10 without spin–orbit coupling or phonons, as the bare bands' conductivity masses, averaged over each edge's carriers at 300 K", "program": "The DFT code and BoltzTraP2 26.3.1", "known_error": "In our tests against HSE06 with spin–orbit coupling, r²SCAN's mean masses were 8% off for the electrons of 12 semiconductors and 13% off for the holes of nine, which were mostly too light."}, "notes": ["A carrier's mass is the harmonic mean over directions.", "The distance to the next band is the least at one k-point, among the states within 0.1 eV of the edge.", "Spin–orbit coupling splits a degenerate valence top, and can make the holes' density-of-states mass lighter.", "Values are capped at 50 mₑ. A heavier mass is only rough, and the interpolation's noise can make it far too light.", "The remaining notes are on the crystal's structure and ground state.", "The gap in r²SCAN+rVV10 is typically 20 to 30% too narrow, by our tests."], "values": {"electron_mass_mₑ": 0.43, "electron_masses_by_direction_mₑ": {"in the ab plane": 0.33, "along c": 1.1}, "electron_density_of_states_mass_mₑ": 0.6, "effective_density_of_conduction_states_at_300_K_per_cm3": 1.2e+19, "conduction_bottom_at": "Γ", "distance_to_the_next_conduction_band_eV": 0.04, "hole_mass_mₑ": 1.0, "hole_masses_by_direction_mₑ": {"in the ab plane": 0.7, "along c": "over 50"}, "hole_density_of_states_mass_mₑ": 3.9, "effective_density_of_valence_states_at_300_K_per_cm3": 2e+20, "valence_top_at": "A", "distance_to_the_next_valence_band_eV": 0.0}, "structure": {"cell": {"a": 5.43, "c": 11.436}, "sites": [["Li", "1a", 0, 0, 0], ["Al", "1b", 0.5, 0.5, 0.5], ["Al", "4m", 0, 0.5, 0.2524], ["Se", "4n", 0.237, 0.237, 0.3864], ["Se", "4n", 0.2601, 0.2601, 0.8668]], "relaxed_in": "r²SCAN+rVV10", "starting_structure": "a calculated one, made by putting other elements into a structure from the Materials Project or the Crystallography Open Database and relaxing it with the learned potential PET-OMat"}, "ground_state": {"method": "r²SCAN+rVV10", "program": "dft", "energy_above_hull_meV_per_atom": 12, "magnetic_order": "none"}, "notes_on_the_results": {"notes": ["Holes, whose edge lies at A: 0.70 mₑ in the ab plane and over 1000 along c, with a harmonic mean of 1.05. Their density-of-states mass, with all bands and valleys, is 3.94 mₑ. Two bands meet at the edge, to within 5 meV."]}, "run_times": {"this_property": ["r²SCAN+rVV10 single point with band energies, 6 runs (14 atoms, 32 k-points): from 9 s (bands at 30 k-points) to 55 s (bands at 320 k-points) on 16 vCPUs, summing to 2.8 min.", "r²SCAN+rVV10 single point with band energies (14 atoms, 32 k-points, bands at 2 k-points): 19 s on 4 vCPUs (Intel Xeon).", "BoltzTraP2, band interpolation and Boltzmann transport (14 atoms, 6 bands, 629 irreducible k-points): 9 s on 4 vCPUs (AMD EPYC).", "Together these used 46 vCPU-minutes."]}}